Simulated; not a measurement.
{"material": "amorphous Si₄₆La₄₃Al₁₁ oxide", "family": "silicate, aluminate and oxynitride glasses", "design": {"Al": 11, "Mg": 0, "Sr": 0, "La": 43, "Y": 0, "Sc": 0, "Ta": 0, "Ti": 0, "nitrogen": 0}, "nominal_atomic_percent": {"Si": 16.85, "La": 15.75, "Al": 4.03, "O": 63.37}, "method": "A learned potential (a NEP fitted to r²SCAN) cooled 16 melts of about 401 atoms from 3660 K at 7 K/ps in LAMMPS. Anions were kept from pairing in the melts, and any percentage of N in the name is of the anions. The densities and neighbours are the potential's, at 300 K, over the 16 that stayed amorphous. The mean coordination counts the anions around a cation, which lie within 2.4 Å of Al, 3.2 Å of La and 2.1 Å of Si. The neighbours are counted in the same way. The rest are means over small cells, which the potential quenched faster. r²SCAN in the DFT code relaxed the atoms without spin, in a cell whose volume the potential had set, and HSE06 was run on the result. A gap lies between a cell's highest filled and lowest empty levels at Γ, so tail and defect states count. The formation energy is from the elements' crystals and O₂ and N₂ molecules, with no correction. The quench is many orders of magnitude faster than any real melt's, and the glass has no hydrogen or pores, so a deposited film may be denser or lighter. This composition may crystallise or unmix when it is really melted.", "check_against_measurements": {"summary": "This method's density was compared with 56 measurements on bulk silicate, aluminate and oxynitride glasses, of which 23 were new after the potential's last refit. It was 4% low on average and 11% low at worst, in the only glass with Ta, and a change between two glasses was off by 3.7% (root mean square). Only one glass had Ti, and every one with nitrogen also had Mg, Sr, Sc, Y or La. The number density is the same quantity over the known mean mass, so it has the same errors. No deposited film was compared, and nor was any gap, formation energy or coordination number.", "properties": {"density": {"bar": "met", "least_change_taken_as_resolved": "8%"}, "number density": {"bar": "met", "least_change_taken_as_resolved": "8%"}}}, "density_g_per_cm3": {"mean": 4.285, "standard_error": 0.01}, "atoms_per_nm3": {"mean": 68.195, "standard_error": 0.15}, "mean_coordination": {"mean": 5.4, "standard_error": 0.01}, "formation_energy_ev_per_atom": {"mean": -3.329, "standard_error": 0.004}, "r2scan_gap_ev": {"mean": 4.479, "standard_error": 0.015}, "hse06_gap_ev": {"mean": 5.682, "standard_error": 0.027}, "each_glass_density_g_per_cm3": [4.234, 4.301, 4.336, 4.295, 4.289, 4.255, 4.277, 4.32, 4.293, 4.265, 4.237, 4.258, 4.287, 4.335, 4.228, 4.357], "neighbours": {"Al": {"O": {"number": 4.116, "distance_angstrom": 1.78}}, "La": {"O": {"number": 7.224, "distance_angstrom": 2.573}}, "Si": {"O": {"number": 4.002, "distance_angstrom": 1.636}}}, "small_cells": {"asked": 6, "relaxed": 6, "with_hse06": 6, "whose_relaxation_ended_early": 0, "with_crystalline_order": 0}, "run_times": ["a learned potential's quench at 7 K/ps in LAMMPS, 4 melts to a run, 4 runs (396 to 404 atoms): 4,003 to 4,147 s each on 4 vCPUs (AMD EPYC).", "a learned potential's quench of 6 small cells in LAMMPS (82 atoms): 190 s on 4 vCPUs (AMD EPYC).", "r²SCAN relaxation, 6 runs (79 to 82 atoms): 43 to 82 s each on 16 vCPUs (AMD EPYC, Intel Xeon).", "r²SCAN single point, 6 runs (79 to 82 atoms): 8 to 16 s each on 16 vCPUs (AMD EPYC, Intel Xeon).", "HSE06 single point, 6 runs (79 to 82 atoms): 15 to 34 s each on 16 vCPUs (AMD EPYC, Intel Xeon)."]}